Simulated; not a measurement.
{"formula": "BaSn(BO3)2", "space_group": "R-3", "property": "elastic stiffness", "method": {"name": "r²SCAN, from the stresses under strains of about 1% with the atoms relaxed, at 0 K", "program": "dft", "known_error": "In our tests of r²SCAN on semiconductors and insulators without moments, the bulk modulus was typically 6% from the measured one (167 crystals), and the shear modulus 4%, mostly too high (57)."}, "notes": ["The constants are the independent ones, in Voigt's notation, with x along a and y in the plane of a and b.", "The first three moduli are a polycrystal's, as Hill's means of Reuss's and Voigt's bounds, and they give the sound speeds and the Debye temperature. The hydrostatic bulk modulus is a single crystal's, in the limit of zero pressure. The minimum conductivity is Cahill's estimate of what vibrations alone would carry in the same solid fully disordered, at high temperature, and isn't the crystal's.", "An elastically stable crystal can still have unstable vibrations.", "The values leave out spin–orbit coupling.", "The remaining notes are on the crystal's structure and ground state.", "The gap in r²SCAN is typically 20 to 30% too narrow, by our tests."], "caution": "Some of these results are doubtful; see the notes after them.", "values": {"bulk_modulus_GPa": 108, "shear_modulus_GPa": 43.0, "young_modulus_GPa": 114, "poisson_ratio": 0.32, "elastically_stable": true, "elastic_constants_GPa": {"C11": 237, "C12": 81.0, "C13": 80.0, "C33": 103, "C44": 32.4, "C14": 14.9, "C15": -15.9}, "density_g_per_cm3": 4.8, "hydrostatic_bulk_modulus_GPa": 97.7, "bulk_modulus_bounds_GPa": [97.7, 118], "shear_modulus_bounds_GPa": [35.0, 51.0], "universal_anisotropy_index": 2.5, "bulk_over_shear_modulus": 2.51, "young_moduli_along_x_y_z_GPa": [153, 153, 62.7], "linear_compressibilities_along_x_y_z_per_TPa": [1.15, 1.15, 7.93], "longitudinal_sound_speed_km_per_s": 5.86, "transverse_sound_speed_km_per_s": 2.99, "mean_sound_speed_km_per_s": 3.35, "debye_temperature_K": 425, "minimum_lattice_thermal_conductivity_W_per_m_K": 1.2}, "structure": {"cell": {"a": 5.039, "c": 17.624}, "sites": [["Ba", "3a", 0, 0, 0], ["Sn", "3b", 0, 0, 0.5], ["B", "6c", 0, 0, 0.2315], ["O", "18f", 0.0335, 0.4337, 0.9021]], "relaxed_in": "r²SCAN", "starting_structure": "a calculated one, made by putting other elements into a structure from the Materials Project or the Crystallography Open Database and relaxing it with the learned potential PET-OMat"}, "ground_state": {"method": "r²SCAN", "program": "dft", "energy_above_hull_meV_per_atom": 0, "magnetic_order": "none"}, "notes_on_the_results": {"notes": ["The crystal is so anisotropic that its polycrystal's shear modulus, and what follows from that, is only a rough guide."]}, "run_times": {"this_property": ["r²SCAN relaxation in a fixed cell for the elastic constants, 5 runs (10 atoms, 196 k-points): from 8 s (2 steps) to 53 s (5 steps) on 4 vCPUs, summing to 2.6 min."]}}